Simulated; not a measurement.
{"formula": "Na2USnCl8", "space_group": "P2/m", "property": "Mössbauer parameters", "of": {"nucleus": "119Sn"}, "method": {"name": "r²SCAN", "program": "dft", "known_error": "In our tests its isomer shifts missed 27 measured ones by 0.12 mm/s on average, and its splittings were typically a quarter off, and too large for tin(II)."}, "notes": ["The parameters are for atoms at rest. Velocities are for the γ ray of 23.87 keV. They are calculated without the U, on the structure and in the magnetic order that r²SCAN+U gave. The splitting has the sign of eQVzz, for the excited level's tabulated quadrupole moment Q of −132 mb (Stone, IAEA, INDC(NDS)-0833, 2021).", "The hyperfine field rests on the calculated magnetic order, leaves out its orbital and dipolar parts, and isn't given as a value. At Sb in Pd₂MnSb it was 15% too large (Phys. Rev. C 13, OSTI 7362589).", "The isomer shift is against CaSnO₃ or SnO₂, from the density at the nucleus by a straight line that is fitted to the measured shifts of 27 sites. How well it ranks similar crystals hasn't been tested.", "Spin–orbit coupling is left out, which can move the gradients at and beside U and Sn. In our tests it moved some heavy elements' by next to nothing, and Bi's in Bi₂Se₃ by over half.", "The gradients are those of the magnetic state, whose order, uneven filling of the orbitals or slight distortion can give a site a gradient or an asymmetry that the structure's symmetry forbids.", "The remaining notes are on the crystal's structure and ground state.", "The ground state's moments on uranium are the spins alone, without the orbital moments that spin–orbit coupling brings. The real moments on uranium, and their order, may be quite different, or they may vanish.", "In our tests on UO₂, CeO₂ and CeF₃, the gap in r²SCAN+U was about 1 to 3 eV too narrow (against the measured gaps in Chen and Kaltsoyannis, J. Phys. Chem. C 126, 11426, 2022; Lukens et al., Chemical Science, 2023; and Itoh et al., Journal of Luminescence, 2009).", "r²SCAN+U can choose the wrong magnetic order, or give one to a crystal that really has none."], "caution": "The crystal's structure or ground state is in some doubt; see the notes after the results.", "values": {"sites": {"Sn": {"isomer_shift_mm_per_s": 4.31, "quadrupole_splitting_mm_per_s": 1.37, "Vzz_1e21_V_per_m2": -16.4, "asymmetry": 0.2, "Vzz_axis": "towards a neighbouring Cl", "contact_hyperfine_field_T": null}}}, "structure": {"cell": {"a": 6.316, "b": 8.531, "c": 6.556, "beta": 92.52}, "sites": [["Na", "2i", 0, 0.259, 0], ["U", "1g", 0.5, 0, 0.5], ["Sn", "1h", 0.5, 0.5, 0.5], ["Cl", "2m", 0.2325, 0, 0.1776], ["Cl", "2n", 0.2247, 0.5, 0.172], ["Cl", "4o", 0.2791, 0.2277, 0.6612]], "relaxed_in": "r²SCAN+U (U = 1 eV on uranium)", "starting_structure": "a calculated one from the Alexandria database"}, "ground_state": {"method": "r²SCAN+U", "program": "dft", "energy_above_hull_meV_per_atom": 39, "magnetic_order": "ferromagnetic", "kind_of_order_is_decided_in_this_method": false}, "notes_on_the_results": {"notes": ["At Sn the calculation gives a contact hyperfine field of −8.2 T, counted as positive along the crystal's net spin moment.", "By Löwdin's projections, Sn's valence shell holds 1.95 s and 1.24 p electrons, of which the p orbital along the axis of Vzz holds 0.49 electrons, and the two across it 0.38 each on average. These counts move charge from anions to cations, so they compare only between sites with like neighbours, and to about 0.03 electron. In our tests an imbalance of under 0.2 electron followed the gradient poorly. In a few test crystals an s electron was worth about +3.6 mm/s of shift, and a p electron −0.4.", "The remaining notes are on the crystal's structure and ground state.", "The magnetic order is undecided, since the lowest states are too close to rank with confidence.", "The electrons with a U may settle in several states, and this is the lowest that a search found in this cell."]}, "run_times": {"this_property": ["r²SCAN single point (12 atoms, 36 k-points, spin-polarised): 74 s on 4 vCPUs (Intel Xeon).", "r²SCAN single point, 2 runs (12 atoms, 108 k-points, spin-polarised): 32 to 37 s each on 16 vCPUs (Intel Xeon).", "r²SCAN single point with electric field gradients (12 atoms, 108 k-points, spin-polarised): 17 s on 16 vCPUs (AMD EPYC).", "Together these used 28 vCPU-minutes."]}}